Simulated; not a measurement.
{"formula": "PuMn2", "space_group": "R-3m", "property": "plasma frequency and Fermi velocity", "method": {"name": "r²SCAN", "program": "The DFT code and BoltzTraP2 26.3.1", "known_error": "In our tests on 28 metals, its plasma frequencies missed the measured ones by 13% in the median and were mostly too high, most of all in the magnets Fe and FeSn, at 1.7 and 2.6 times the measured."}, "notes": ["BoltzTraP2 interpolated the bands from 580 irreducible k-points. The sums over the Fermi surface are at 300 K, without spin–orbit coupling. The plasma frequency is Drude's, unscreened. All electrons are taken to have one mean free path λ, which isn't calculated. Correlations that make electrons heavier are left out.", "In reality an actinide's 5f bands are much changed by spin–orbit coupling and by correlation, which are left out, so these figures are only a rough guide wherever those bands reach the Fermi level.", "These are the figures of the magnetic order that is given, and can change much with that order.", "The remaining notes are on the crystal's structure and ground state.", "A partly filled 5f shell has several states in r²SCAN, and a calculation can end in one that is up to 0.1 eV per atom above the lowest, with another gap and another ranking of the magnetic orders. In our tests, r²SCAN's volumes for metals with moments on plutonium ran from 6% too small to 10% too large. An order of the 5f electrons can distort a crystal far more here than it really does: in our tests it strained a cubic one by 3.5%.", "The ground state's moments on plutonium are the spins alone, without the orbital moments that spin–orbit coupling brings. The real moments on plutonium, and their order, may be quite different, and in many such metals they vanish.", "DFT can miss strong correlation in the 5f bands of plutonium, so the real states at the Fermi level may be quite different.", "r²SCAN can give a metal moments that are too large, or that the real one lacks, and can choose the wrong order.", "r²SCAN's large moments on Mn made several metals' volumes over 5% too large in our tests."], "caution": "The crystal's structure or ground state is in some doubt; see the notes after the results.", "structure": {"cell": {"a": 5.55, "c": 12.184}, "sites": [["Pu", "6c", 0, 0, 0.3776], ["Mn", "3a", 0, 0, 0], ["Mn", "9d", 0.5, 0, 0.5]], "relaxed_in": "r²SCAN", "starting_structure": "a measured one from the Crystallography Open Database"}, "values": {"plasma_frequency_eV": 2.75, "rms_fermi_velocity_1e5_m_per_s": 3.06, "resistivity_times_mean_free_path_1e-16_ohm_m2": 21.2, "lowest_plasma_frequency_eV": 2.62, "highest_plasma_frequency_eV": 2.98, "resistivity_times_mean_free_path_along_best_axis_1e-16_ohm_m2": 19.7, "resistivity_times_mean_free_path_along_worst_axis_1e-16_ohm_m2": 22.0, "spin_polarisation_of_current_percent": -13}, "ground_state": {"method": "r²SCAN", "program": "dft", "energy_above_hull_meV_per_atom": 0, "magnetic_order": "ferrimagnetic", "kind_of_order_is_decided_in_this_method": false}, "notes_on_the_results": {"notes": ["The plasma frequency is 2.62 eV in the ab plane and 2.98 along c, with a root mean square of 2.75.", "The resistivity times λ is 22.0 × 10⁻¹⁶ Ω m² in the ab plane and 19.7 along c, with a harmonic mean of 21.2.", "The mean plasma frequency is 1.81 eV for the majority spin and 2.06 eV for the minority spin, which add in squares. In these sums the two spins have 0.32 and 0.23 states per eV and atom, with root-mean-square velocities of 2.65 and 3.55 × 10⁵ m/s. With one relaxation time, the current's spin polarisation is 13%, in favour of the minority spin.", "The remaining notes are on the crystal's structure and ground state.", "Its volume ends 12% larger than in the measured structure from which it began, which is beyond the usual error.", "The crystal's relaxation began in space group Fd-3m with 6 atoms in the primitive cell, and didn't keep that symmetry.", "The magnetic order is undecided, since the lowest states are too close to rank with confidence.", "Its orders lie further apart than couplings of spins could put them, mostly by their fillings of the 5f orbitals, so the order is in doubt."]}, "run_times": {"this_property": ["r²SCAN single point with band energies, 5 runs (6 atoms, 900 k-points, spin-polarised): from 28 s (bands at 85 k-points) to 43 s (bands at 580 k-points) on 16 vCPUs (AMD EPYC), summing to 2.9 min.", "BoltzTraP2, band interpolation and Boltzmann transport, 3 runs (6 atoms): from 5 s (14 bands, 85 irreducible k-points) to 7 s (15 bands, 580 irreducible k-points) on 4 vCPUs (AMD EPYC), summing to 18 s.", "Together these used 48 vCPU-minutes."]}}